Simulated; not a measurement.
{"formula": "YFe2Co9", "space_group": "P4/mbm", "property": "magnetic ground state among collinear orders", "method": {"name": "r²SCAN", "program": "dft", "known_error": "On metals of V to Ni other than oxides and halides in our tests, it told rightly whether a magnet has a net moment or is an antiferromagnet in 82 of 96, made strong magnets' net moments 14% too large on average, and gave moments to 13 of 22 that have no magnetic order. Its competing phases and elements may have used any of our builds. Put on one zero, their energies agreed within 0.13 meV per atom in nine of ten, but about one magnetic run in fifty ended in another state."}, "notes": ["The moments are spins alone, and a site's is that within a sphere whose radius is about 0.4 of its atom's shortest bond.", "A label such as Co1 counts that element's sites, in the structure's order.", "Moments that are too large can reverse the polarisation's sign, as they do in iron.", "r²SCAN puts the magnetic metals Cr, Fe and Co too low in energy beside many of their compounds, so one that has been made can seem unstable, most of all where that element is among its competing phases.", "In our tests r²SCAN made most magnetic metals' net moments too large, a few by over half. A weak moment can be several times too large, and even a large one may not be real."], "caution": "Some of these results are doubtful; see the notes after them.", "values": {"magnetic_order": "ferromagnetic", "kind_of_order_is_decided_in_this_method": true, "net_moment_μB_per_formula_unit": 21.01, "magnetisation_T": 1.64, "site_moments_μB": {"Y": -0.27, "Fe": 3.13, "Co1": 1.91, "Co2": 1.86, "Co3": 1.9}, "spin_polarisation_at_fermi_level_percent": -69, "list_of_orders": [{"order": "parallel spins", "energy_meV_per_magnetic_atom": 0}, {"order": "spins opposed in none of the Co1–Co2 pairs at 2.35 Å, none of the Co1–Co3 pairs at 2.36 Å, all of the Co2–Co3 pairs at 2.40 Å and all of the Co3–Fe pairs at 2.58 Å", "energy_meV_per_magnetic_atom": 212}, {"order": "Co opposed to Fe (spins opposed in none of the Co1–Co2 pairs at 2.35 Å, none of the Co1–Co3 pairs at 2.36 Å, none of the Co2–Co3 pairs at 2.40 Å and all of the Co3–Fe pairs at 2.58 Å)", "energy_meV_per_magnetic_atom": 236}]}, "structure": {"cell": {"a": 7.983, "c": 4.691}, "sites": [["Y", "2a", 0, 0, 0], ["Fe", "4g", 0.1161, 0.6161, 0], ["Co", "2c", 0, 0.5, 0.5], ["Co", "8j", 0.0679, 0.7858, 0.5], ["Co", "8k", 0.3222, 0.8222, 0.2356]], "relaxed_in": "r²SCAN", "starting_structure": "a calculated one from the Alexandria database"}, "ground_state": {"method": "r²SCAN", "program": "dft", "energy_above_hull_meV_per_atom": 56}, "notes_on_the_results": {"notes": ["By their coarse meshes of k-points, the list's energies can be several meV off.", "The polarisation is averaged over about 0.1 eV, and is negative since it favours the minority spin.", "The opposed moments on Y are too small to count in the order's name, and over 0.5 μB they would make it ferrimagnetic.", "This is the lowest state found from 19 collinear starts. The list's distances and energies, per Fe or Co atom, are from rougher runs with fewer k-points, on the structure relaxed from parallel spins. With the two compared states relaxed and with the full k-points, the best other state lies 199 meV per Fe or Co atom higher. The list leaves out further states, from +241 up."]}}